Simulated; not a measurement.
{"formula": "Cs2HfF6", "space_group": "P-3m1", "property": "the optical frequencies, with the atoms that move in each", "method": {"name": "lattice dynamics at Γ, starting from the crystal as relaxed in optB86b-vdW", "program": "VASP 6.6.1", "run_in": "optB86b-vdW", "as_run": ["VASP calculated the vibrations at Γ from displacements in optB86b-vdW, for the relaxed crystal."], "in_general": "The harmonic frequencies at the zone centre of the primitive cell are calculated in the ground state's own method and magnetic order, for a metal or an insulator. They leave out the longitudinal shift, anharmonicity and the rest of the zone, so they can't show that a crystal is stable. Against 15 or more crystals' measurements, r²SCAN's and HSE06's highest frequency was typically 2 or 3% off, more if soft. Our DFT code gives the force constants, or VASP the forces on displaced atoms, from which our own scripts take them. The scripts impose the crystal's symmetry and the acoustic sum rule, and find the modes."}, "notes": ["VASP calculated the vibrations at Γ from displacements in optB86b-vdW, for the relaxed crystal."], "structure": {"cell": {"a": 6.365, "c": 4.967}, "sites": [["Cs", "2d", "1/3", "2/3", 0.2992], ["Hf", "1a", 0, 0, 0], ["F", "6i", 0.1525, 0.8475, 0.7762]], "relaxed_in": "optB86b-vdW", "starting_structure": "a measured one from the Crystallography Open Database"}, "values": {"lowest_optical_vibration_at_Γ_in_cm⁻¹": 59, "highest_vibration_at_Γ_without_the_longitudinal_shift_in_cm⁻¹": 575}, "notes_on_the_results": {"notes": ["Optical vibrations at Γ in cm⁻¹, each with the element that has the largest share of its kinetic energy: 59 (100% Cs), 69 (52% Cs), 69 (×2, 75% Cs), 76 (100% F), 82 (×2, 75% F), 82 (×2, 52% Cs), 141 (×2, 100% F), 157 (100% F), 161 (77% F), 197 (×2, 73% F), 232 (×2, 100% F), 244 (100% F), 462 (86% F), 467 (×2, 84% F), 472 (×2, 100% F), 575 (100% F). In a polar crystal these are the transverse frequencies.", "Each element's frequency in cm⁻¹, if one of its atoms moved in every primitive cell, all in step, with the other atoms held, as a root mean square over sites and directions: Cs 63, Hf 209 and F 303. The root mean square of all the frequencies at Γ, with the three acoustic ones as zero, is 259 cm⁻¹."]}, "run_times": {"this_calculation": ["VASP, optB86b-vdW forces in one displaced cell for Γ phonons, 7 runs (9 atoms, 60 k-points): 55 s to 1.8 min each on 16 vCPUs, summing to 10 min."]}}